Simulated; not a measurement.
{"formula": "CrPd12Pt3", "space_group": "P4/mmm", "property": "plasma frequency and Fermi velocity", "method": {"name": "r²SCAN", "program": "The DFT code and BoltzTraP2 26.3.1", "known_error": "In our tests on 28 metals, its plasma frequencies missed the measured ones by 13% in the median and were mostly too high, most of all in the magnets Fe and FeSn, at 1.7 and 2.6 times the measured."}, "notes": ["The sums over the Fermi surface are at 300 K, without spin–orbit coupling. The plasma frequency is Drude's, unscreened. All electrons are taken to have one mean free path λ, which isn't calculated. Correlations that make electrons heavier are left out.", "These are the figures of the magnetic order that is given, and can change much with that order.", "The remaining notes are on the crystal's structure and ground state.", "r²SCAN puts the magnetic metals Cr, Fe and Co too low in energy beside many of their compounds, so one that has been made can seem unstable, most of all where that element is among its competing phases.", "r²SCAN can give a metal moments that are too large, or that the real one lacks, and can choose the wrong order."], "caution": "Some of these results are doubtful; see the notes after them.", "values": {"plasma_frequency_eV": 5.2, "rms_fermi_velocity_1e5_m_per_s": 3.32, "resistivity_times_mean_free_path_1e-16_ohm_m2": 7.65, "lowest_plasma_frequency_eV": 4.77, "highest_plasma_frequency_eV": 5.41, "resistivity_times_mean_free_path_along_best_axis_1e-16_ohm_m2": 7.14, "resistivity_times_mean_free_path_along_worst_axis_1e-16_ohm_m2": 8.94, "spin_polarisation_of_current_percent": -21}, "structure": {"cell": {"a": 3.901, "c": 15.697}, "sites": [["Cr", "1a", 0, 0, 0], ["Pd", "1c", 0.5, 0.5, 0], ["Pd", "1d", 0.5, 0.5, 0.5], ["Pd", "2h", 0.5, 0.5, 0.2481], ["Pd", "4i", 0, 0.5, 0.1221], ["Pd", "4i", 0, 0.5, 0.3746], ["Pt", "1b", 0, 0, 0.5], ["Pt", "2g", 0, 0, 0.2493]], "relaxed_in": "r²SCAN", "starting_structure": "a calculated one from the Alexandria database"}, "ground_state": {"method": "r²SCAN", "program": "dft", "energy_above_hull_meV_per_atom": 33, "magnetic_order": "ferrimagnetic", "kind_of_order_is_decided_in_this_method": false}, "notes_on_the_results": {"notes": ["The plasma frequency is 5.41 eV in the ab plane and 4.77 along c, with a root mean square of 5.20.", "The resistivity times λ is 7.14 × 10⁻¹⁶ Ω m² in the ab plane and 8.94 along c, with a harmonic mean of 7.65.", "The mean plasma frequency is 3.28 eV for the majority spin and 4.04 eV for the minority spin, which add in squares. In these sums the two spins have 0.40 and 1.01 states per eV and atom, with root-mean-square velocities of 3.92 and 3.04 × 10⁵ m/s. With one relaxation time, the current's spin polarisation is 21%, in favour of the minority spin.", "These figures aren't quite converged: between the two densest k-meshes that were used, the lowest, the middle and the highest plasma frequency differ by 0.14, 0.16 and 0.16 eV, and their root mean square by 3%.", "A check of the slopes at some points suggests that the interpolation makes the plasma frequency about 5% too low.", "The remaining notes are on the crystal's structure and ground state.", "The magnetic order is undecided, since the lowest states are too close to rank with confidence."]}, "run_times": {"this_property": ["r²SCAN single point with band energies, 82 runs (16 atoms, 1,152 k-points, spin-polarised): from 57 s (bands at 160 k-points) to 3.2 min (bands at 255 k-points) on 16 vCPUs, summing to 2.7 h.", "BoltzTraP2, band interpolation and Boltzmann transport, 5 runs (16 atoms): from 7 s (41 bands, 44 irreducible k-points) to 34 s (42 bands, 1,467 irreducible k-points) on 4 vCPUs (AMD EPYC), summing to 88 s.", "BoltzTraP2, band interpolation and Boltzmann transport, 2 runs (16 atoms, 42 bands): 82 s (3,900 irreducible k-points) and 10 min (10,710 irreducible k-points) on 32 vCPUs.", "Together these used 49 vCPU-hours."]}}